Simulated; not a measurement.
{"formula": "Hf2MnAl3", "space_group": "R-3m", "property": "plasma frequency and Fermi velocity", "method": {"name": "r²SCAN", "program": "The DFT code and BoltzTraP2 26.3.1", "known_error": "In our tests on 28 metals, its plasma frequencies missed the measured ones by 13% in the median and were mostly too high, most of all in the magnets Fe and FeSn, at 1.7 and 2.6 times the measured."}, "notes": ["BoltzTraP2 interpolated the bands from 1144 irreducible k-points. The sums over the Fermi surface are at 300 K, without spin–orbit coupling, averaged over magnetic domains. The plasma frequency is Drude's, unscreened. All electrons are taken to have one mean free path λ, which isn't calculated. Correlations that make electrons heavier are left out.", "These are the figures of the magnetic order that is given, and can change much with that order.", "The remaining notes are on the crystal's structure and ground state.", "r²SCAN can give a metal moments that are too large, or that the real one lacks, and can choose the wrong order."], "caution": "The crystal's structure or ground state is in some doubt; see the notes after the results.", "values": {"plasma_frequency_eV": 2.24, "rms_fermi_velocity_1e5_m_per_s": 2.15, "resistivity_times_mean_free_path_1e-16_ohm_m2": 23.6, "lowest_plasma_frequency_eV": 1.89, "highest_plasma_frequency_eV": 2.8, "resistivity_times_mean_free_path_along_best_axis_1e-16_ohm_m2": 16.2, "resistivity_times_mean_free_path_along_worst_axis_1e-16_ohm_m2": 30.6}, "structure": {"cell": {"a": 5.256, "c": 12.74}, "sites": [["Hf", "6c", 0, 0, 0.3729], ["Mn", "3a", 0, 0, 0], ["Al", "9d", 0.5, 0, 0.5]], "relaxed_in": "r²SCAN", "starting_structure": "a calculated one from the Alexandria database"}, "ground_state": {"method": "r²SCAN", "program": "dft", "energy_above_hull_meV_per_atom": 8, "magnetic_order": "antiferromagnetic"}, "notes_on_the_results": {"notes": ["The plasma frequency is 1.89 eV in the ab plane and 2.80 along c, with a root mean square of 2.24. On their own k-mesh, these sums have 0.70 states per eV and atom at the Fermi level.", "The resistivity times λ is 30.6 × 10⁻¹⁶ Ω m² in the ab plane and 16.2 along c, with a harmonic mean of 23.6.", "The remaining notes are on the crystal's structure and ground state.", "The crystal lies 8 meV per atom above another structure of this formula, one from Alexandria in space group P6_3/mmc.", "In its magnetic order, a distortion strains the crystal by up to 0.2% and shifts atoms by up to 0.03 Å, which is averaged out in the structure that is given."]}, "run_times": {"this_property": ["r²SCAN single point with band energies, 5 runs (24 atoms, 256 k-points, spin-polarised): from 38 s (bands at 61 k-points) to 4.7 min (bands at 381 k-points) on 16 vCPUs, summing to 14 min.", "r²SCAN single point with band energies, 4 runs (24 atoms, 256 k-points, spin-polarised): from 5 s (bands at 162 k-points) to 7 s (bands at 381 k-points) on one H100 GPU, summing to 26 s.", "BoltzTraP2, band interpolation and Boltzmann transport, 4 runs (24 atoms, 28 bands): from 5 s (61 irreducible k-points) to 11 s (1,144 irreducible k-points) on 4 vCPUs (AMD EPYC), summing to 27 s.", "Together these used 3.7 vCPU-hours and 26 s of an H100."]}}